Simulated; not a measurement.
{"step": "CH2CHCHC* → CHCHCHC* + H*", "face": "HfSi(210)", "about": "Part of a network of reactions for the thermal atomic layer deposition of HfSi on itself. The slab was cut from the crystal at rev-vdW-DF2's lattice (a = 6.878, b = 3.778, c = 5.234 Å), and is 6.0 Å thick, with its lowest 42% of atoms held and Si outermost. In rev-vdW-DF2 it had the lowest surface energy of 39 endings of 9 low-index faces that aren't polar, each in its smallest cell, at chemical potentials midway between those of the film's equilibria with its two neighbouring solids. In rev-vdW-DF2's tests of this slab with Cl, CO and an adatom, a finer k-mesh than the energies' moved an energy of adsorption by up to 0.004 eV (0.2%), a wider cell (where the site was the same) by 0.009 eV (0.5%), and more held layers by 0.07 eV (4.1%), where the percentages are of those energies' mean size.", "method": "Plane-wave PAW DFT in our DFT code. rev-vdW-DF2 made the structures and vibrations, from starts that learned potentials proposed, and r²SCAN+rVV10, optB88-vdW and RPBE are single points on those structures. optB88-vdW is close kin to rev-vdW-DF2, so their agreement shows little, and RPBE has no dispersion, so it binds large fragments too weakly. A star marks what is adsorbed. Each fragment is alone in its cell on a clean face, where a film that grows is crowded and rough. Energies are electronic, with no zero-point energy unless they say so. The slab is Hf24Si24, with its lowest 20 atoms held, in a cell of 1.07 nm² by 22.5 Å, with a dipole correction. Its k-mesh is 2×2 shifted for structures and 3×3 for energies, which are extrapolated from a Gaussian smearing of 0.2 eV. Each energy had a search for lower electronic states. rev-vdW-DF2's also tested for a magnet, and the other methods have spin only where it found one. Wavenumbers are with the slab held still, so by the reduced mass the stretch of a bond to one of its atoms is too low, by up to about half where that atom is much the lighter. Reactants and products are each at their lowest found, and apart, from runs that aren't among those timed here. Atoms count as bonded within 1.22 times the sum of their covalent radii plus 0.1 Å, and hollows of different stacking aren't told apart.", "search": "The learned potential PET-MAD began 18 scans and 40 guesses with the bonds half made, and refined the lowest, which it also tried at 24 other places. Another learned potential climbed from 32 copies of the lowest tops. DFT tried 2 of the lowest paths, and a lower one may exist. Moves between sites and conformers are taken to be faster than the step. One calculator jumped between all these structures, which is the likely cause of any warning on its trajectory's energy.", "known_errors": ["Against 15 barriers of small molecules on Ru, Rh, Ir and NiAl, derived from measurements (three are those of functionals that match molecular beams, one of them RPBE), the mean absolute error was 0.41 eV (46% of the mean size) in rev-vdW-DF2, 0.50 (55%) in r²SCAN+rVV10, 0.35 (39%) in optB88-vdW and 0.16 (18%) in RPBE. On average rev-vdW-DF2 put the 7 from the gas 0.56 eV (77%) too low, the 5 splittings on the surface 0.29 eV (31%) too low and the 3 recombinations 0.28 eV (22%) too high. In rev-vdW-DF2, 29 differences between them of over 0.2 eV (0.87 on average) were 58% off, and 86% had the right sign. So rev-vdW-DF2 missed our pass mark (0.2 eV and 25%, with differences under 50% off and 85% right in sign). RPBE met it. Trends between faces are barely tested. No measured case had a halogen, a precursor or a large ligand, or was on Mo or a silicide.", "A random 162 steps were searched again on PET-MAD alone, about three times as hard and from another seed. In rev-vdW-DF2 its top was over 0.1 eV lower (about 14% of a typical barrier) in 24, and that much higher in 11. Only 10 of the lower ones were converged saddles that lead to the products, and those were at most 0.5 eV lower.", "As a test of the program alone, VASP made r²SCAN+rVV10 single points on the same structures for 1099 steps of smaller fragments without spin. Its barriers differed from our DFT code's by a mean 0.004 eV (0.6% of their mean size), and by at most 0.03."], "outcome": "The top is a saddle that was converged on DFT's forces, with a negative curvature along its mode. DFT relaxations from its two sides gave the structures before and after it. Those could stop at 0.05 eV/Å, so either may be a shelf and no true minimum.", "top_above_the_reactants_eV": {"rev-vdW-DF2": 1.0, "r²SCAN+rVV10": 1.04, "optB88-vdW": 1.09, "RPBE": 1.19, "range": "0.19 eV, 18% of their mean size (0.09 eV without RPBE)"}, "reaction_energy_eV": {"rev-vdW-DF2": -0.03, "r²SCAN+rVV10": -0.05, "optB88-vdW": 0.07, "RPBE": 0.2, "range": "0.25 eV, of values near zero (0.12 eV without RPBE)", "signs": "differ"}, "rates": {"about": "By transition-state theory, at kT/h over the highest in free energy of the top and the two sides, with no tunnelling, diffusion or count of equivalent paths. Where two fragments meet, a constant is per site, and is to be multiplied by both coverages. The adsorbate's atoms vibrate harmonically on a rigid slab, with imaginary modes and those under 50 cm⁻¹ raised to that, which understates the entropy of what is loosely bound.", "°C": [200, 300, 400], "forward": {"rev-vdW-DF2_zero_point_change_to_the_top_eV": -0.18, "rev-vdW-DF2_prefactor_over_the_top_at_300_°C_per_s": "6.5e+12", "log10_rate_constant_per_s": {"rev-vdW-DF2": [4.0, 5.6, 6.7], "r²SCAN+rVV10": [3.6, 5.2, 6.4], "optB88-vdW": [3.0, 4.8, 6.0], "RPBE": [1.9, 3.9, 5.2], "range": [2.1, 1.7, 1.5], "range_without_RPBE": [1.0, 0.8, 0.7]}}, "backward": {"rev-vdW-DF2_zero_point_change_to_the_top_eV": -0.05, "rev-vdW-DF2_prefactor_over_the_top_at_300_°C_per_s": "8.9e+12", "log10_rate_constant_per_s": {"rev-vdW-DF2": [2.5, 4.4, 5.7], "r²SCAN+rVV10": [1.9, 3.8, 5.2], "optB88-vdW": [2.6, 4.5, 5.8], "RPBE": [2.9, 4.7, 6.0], "range": [1.0, 0.9, 0.8], "range_without_RPBE": [0.7, 0.7, 0.6]}}}, "in_rev-vdW-DF2": {"apart": {"CH2CHCHC*": "C to 2 Hf and 1 Si; C to 1 Hf (×3)", "CHCHCHC*": "C to 2 Hf and 1 Si (×2); C to 1 Hf (×2); H to 1 Hf", "H*": "H to 2 Hf"}, "along_the_path": {"before": {"eV_against_the_top_on_the_structures_mesh": -0.96, "parting_C6–H8_Å": 1.11, "bonded": "C to 2 Hf and 1 Si; C to 1 Hf (×2); C to 2 Hf"}, "top": {"eV_against_the_top_on_the_structures_mesh": 0.0, "parting_C6–H8_Å": 1.72, "bonded": "C to 2 Hf and 1 Si; C to 1 Hf (×2); C to 2 Hf; H to 1 Hf"}, "after": {"eV_against_the_top_on_the_structures_mesh": -0.77, "parting_C6–H8_Å": 2.81, "bonded": "C to 2 Hf and 1 Si (×2); C to 1 Hf (×2); H to 1 Hf; H to 2 Hf and 1 Si"}}, "at_the_top": {"bonds_to_the_slab_Å": {"C1–Si(s)": [1.85], "C1–Hf(s)": [2.22, 2.38], "C2–Hf(s)": [2.46], "C4–Hf(s)": [2.53], "C6–Hf(s)": [2.3, 2.45], "H8–Hf(s)": [2.05]}, "own_bonds_Å": {"C1–C2": 1.4, "C2–H3": 1.1, "C2–C4": 1.43, "C4–H5": 1.09, "C4–C6": 1.41, "C6–H7": 1.11}, "bader_charge_e": -2.28, "bader_charges_e": {"C1": -1.33, "C2": -0.12, "H3": 0.04, "C4": -0.11, "H5": 0.04, "C6": -0.57, "H7": 0.03, "H8": -0.27}, "work_function_eV": {"clean": 4.4, "with_it": 4.16}, "d_band_centre_of_the_bonded_atoms_when_clean_eV": 1.45, "largest_move_of_a_slab_atom_Å": 0.28, "wavenumbers_cm-1": "1060i 183 218 274 318 381 407 476 513 567 732 746 842 895 985 1091 1193 1213 1232 1357 1402 2910 3016 3038", "structure_Å": "C1 0.00 0.00 0.80; C2 -0.93 0.02 1.85; H3 -1.10 -0.87 2.47; C4 -1.77 1.16 2.08; H5 -2.45 1.13 2.94; C6 -1.83 2.26 1.20; H7 -2.51 3.05 1.56; H8 -0.32 3.02 0.90; Hf(s) 0.95 -1.18 -0.81; Hf(s) -2.08 0.34 -0.29; Si(s) 0.44 1.52 -0.15; Hf(s) -1.48 3.46 -0.73"}}, "run_times": ["a search for a fragment's poses with the learned potential PET-MAD (56 atoms): 269 s on 16 vCPUs (AMD EPYC).", "a search for a step's saddles with the learned potential PET-MAD (56 atoms): 680 s on 16 vCPUs (Intel Xeon).", "rev-vdW-DF2 search for a saddle and its ends in our DFT code, with the learned potential PET-MAD choosing the steps (56 atoms): 773 s on 16 vCPUs (Intel Xeon).", "rev-vdW-DF2 relaxation of a slab in our DFT code (48 atoms): 69 s on 16 vCPUs (Intel Xeon).", "rev-vdW-DF2 single point on a slab in our DFT code, with a search for lower electronic states, 3 runs (48 to 56 atoms): 25 to 266 s each on 16 vCPUs (Intel Xeon).", "r²SCAN+rVV10 single point on a slab in our DFT code, with a search for lower electronic states, 2 runs (48 to 56 atoms): 90 to 111 s each on 16 vCPUs (AMD EPYC).", "optB88-vdW single point on a slab in our DFT code, with a search for lower electronic states, 2 runs (48 to 56 atoms): 50 to 56 s each on 16 vCPUs (AMD EPYC, Intel Xeon).", "RPBE single point on a slab in our DFT code, with a search for lower electronic states, 2 runs (48 to 56 atoms): 24 to 44 s each on 16 vCPUs (AMD EPYC).", "searches for saddles and their ends with a learned potential, and not DFT (56 atoms): 23 s on one shared H100.", "rev-vdW-DF2 force constants of an adsorbate by finite differences in our DFT code, 2 runs (56 atoms): 286 to 775 s each on 16 vCPUs (AMD EPYC, Intel Xeon)."]}